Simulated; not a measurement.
{"formula": "Hf5NbZn4", "space_group": "P4/mmm", "property": "orbital make-up of the electronic states", "method": {"name": "r²SCAN, with Löwdin's projections of the states", "program": "our DFT code", "known_error": "In our tests on 61 crystals, our DFT code and VASP agreed within 0.05 eV on a centre and 1 point on a share nine times in ten, but another choice of orbitals often changes a share by 10 to 60% of itself, and typically moves a centre by 0.1 eV, or by 0.3 for an early metal's d and 0.7 for a metal's p."}, "notes": ["Our DFT code projects the states on free atoms' orbitals, made orthogonal by Löwdin's method, and our own script averages over energy, so counts and shares are approximate.", "A shell's centre is the mean energy of the middle 80% of its filled states, over all its element's atoms, and its marks are the means around their 10% and 90% points. Its count includes its share of the bonds, so a formally empty shell has one too.", "In our tests against measurement (in arXiv:1505.05245 and arXiv:2007.11150), r²SCAN put the d states of Zn and Cd 1.6 to 3.2 eV too high.", "Energies are from the Fermi level, and states are counted down to −17 eV. A shell may have gaps between its marks, so its centre is a mean and needn't be a level. Weight in a distant band can pull a mark far out, and the centre too.", "Densities of states are of both spins, and are converged to about 5%, except beside narrow peaks and in dips. Those at the Fermi level are averaged over about 0.1 eV, so beside a steep edge they take in its tail.", "The rest of the states lies in shells that aren't named, such as most elements' outer s, or in no orbital, as between the atoms. Most metals' empty p shells aren't projected on, so their neighbours' counts and shares take in part of that weight.", "These states are calculated without spin–orbit coupling, which would split Hf 5d."], "structure": {"cell": {"a": 3.317, "c": 16.573}, "sites": [["Hf", "1a", 0, 0, 0], ["Hf", "2g", 0, 0, 0.1959], ["Hf", "2g", 0, 0, 0.3952], ["Nb", "1d", 0.5, 0.5, 0.5], ["Zn", "2h", 0.5, 0.5, 0.0974], ["Zn", "2h", 0.5, 0.5, 0.2941]], "relaxed_in": "r²SCAN", "starting_structure": "a calculated one from the Alexandria database"}, "values": {"filled_shells": {"Hf 5d": {"electrons_per_atom": 3.4, "centre_eV": -1.79, "lower_mark_eV": -5.1, "upper_mark_eV": -0.3}, "Nb 4d": {"electrons_per_atom": 4.4, "centre_eV": -1.46, "lower_mark_eV": -3.1, "upper_mark_eV": -0.2}, "Zn 3d": {"electrons_per_atom": 9.9, "centre_eV": -7.29, "lower_mark_eV": -7.5, "upper_mark_eV": -7.1}}, "states_at_the_fermi_level_per_eV_per_atom": 0.67, "mean_states_per_eV_per_atom_in_ranges_from_the_fermi_level": {"−1.5 to 0 eV": 0.86, "−0.3 to 0 eV": 0.86, "0 to 0.3 eV": 0.47, "0 to 1.5 eV": 0.58}, "shares_at_the_fermi_level_percent": {"Hf 5d": 59, "Nb 4d": 25, "Zn 3d": 1, "the rest": 15}, "states_at_the_fermi_level_per_eV_per_atom_of_its_element": {"Hf 5d": 0.79, "Nb 4d": 1.67, "Zn 3d": 0.013}}, "ground_state": {"method": "r²SCAN", "program": "our DFT code", "energy_above_hull_meV_per_atom": 34, "magnetic_order": "none"}, "notes_on_the_results": {"notes": ["Within 1.5 eV of the Fermi level the density of states, per eV and atom and averaged over about 0.1 eV, is highest (1.18) at −0.65 eV. It stays above half of that from −1.23 to +0.08 eV. Within 1.5 eV of the Fermi level it is lowest (0.41) at +0.20 eV."]}, "run_times": {"this_property": ["Our DFT code, r²SCAN single point with density of states (10 atoms, 363 k-points, 1,600-point k-mesh for the density of states): 24 s on 16 vCPUs (AMD EPYC)."]}}